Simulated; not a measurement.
{"formula": "Eu2GeS4", "space_group": "P2_1/m", "property": "effective masses", "method": {"name": "r²SCAN without spin–orbit coupling or phonons, as the bare bands' conductivity masses, averaged over each edge's carriers at 300 K", "program": "The DFT code and BoltzTraP2 26.3.1", "known_error": "We have no test on magnets or on bands as narrow as its holes', whose masses depend strongly on the functional, and whose real carriers often hop as small polarons."}, "notes": ["A carrier's mass is the harmonic mean over directions.", "The distance to the next band is the least at one k-point, among the states within 0.1 eV of the edge.", "A density-of-states mass is that of one band with both spins which would hold as many carriers.", "Spin–orbit coupling on its heavy atoms can change the masses markedly.", "The moments are held in their order, which a real crystal may have lost at 300 K. Another order, even of nearly the same energy, can halve or double a heavy mass.", "Values are capped at 50 mₑ. A heavier mass is only rough, and the interpolation's noise can make it far too light.", "r²SCAN puts europium's filled 4f states too high, so the holes here may be theirs where a real crystal's aren't.", "Coordinates of k are in the reciprocal axes of the conventional cell.", "The remaining notes are on the crystal's structure and ground state.", "A real form can lie above another if it is made at high pressure or temperature. DFT can also misrank two forms, as r²SCAN puts rutile above anatase, and hcp Co above bcc.", "r²SCAN can make the volume of a compound of divalent Eu 5% too small.", "r²SCAN puts europium's filled 4f states too high, so the real gap may be much wider than r²SCAN's.", "r²SCAN can choose the wrong magnetic order, or give one to a crystal that really has none."], "caution": "Some of these results are doubtful; see the notes after them.", "structure": {"cell": {"a": 6.674, "b": 6.657, "c": 8.076, "beta": 107.93}, "sites": [["Eu", "2e", 0.2217, 0.25, 0.0547], ["Eu", "2e", 0.2606, 0.25, 0.5651], ["Ge", "2e", 0.7684, 0.25, 0.1973], ["S", "2e", 0.5773, 0.25, 0.3778], ["S", "2e", 0.5898, 0.25, 0.9173], ["S", "4f", 0.0072, 0.0041, 0.7427]], "relaxed_in": "r²SCAN", "starting_structure": "a calculated one from the Materials Project"}, "values": {"electron_mass_mₑ": 0.62, "electron_masses_by_direction_mₑ": {"along b": 0.5, "at 9° from [10−1]": 0.56, "at 2° from [101]": 0.97}, "electron_density_of_states_mass_mₑ": 0.4, "effective_density_of_conduction_states_at_300_K_per_cm3": 6.3e+18, "conduction_bottom_at": "zone-boundary point k = (0.5, 0, 0)", "distance_to_the_next_conduction_band_of_its_spin_eV": 0.16, "distance_to_the_conduction_bottom_of_the_other_spin_eV": 0.34, "hole_mass_mₑ": "over 50", "hole_masses_by_direction_mₑ": {"along b": 44, "at 4° from c": "over 50", "at 4° from the normal to the bc plane": "over 50"}, "hole_density_of_states_mass_mₑ": 19, "effective_density_of_valence_states_at_300_K_per_cm3": 2.1e+21, "valence_top_at": "Γ", "distance_to_the_next_valence_band_of_its_spin_eV": 0.0, "distance_to_the_valence_top_of_the_other_spin_eV": 2.25}, "ground_state": {"method": "r²SCAN", "program": "dft", "energy_above_hull_meV_per_atom": 7, "magnetic_order": "ferromagnetic"}, "notes_on_the_results": {"notes": ["Holes, whose edge lies at Γ: 43.5 mₑ along b, 150 at 4° from c and 300 at 4° from the normal to the bc plane, with a harmonic mean of 91. Their density-of-states mass, that of one band with both spins which would hold as many carriers as all their valleys do, is 19.4 mₑ. At the edge's own wavevector, the next band of its spin lies 0.05 eV lower. Among the states within 0.1 eV of the edge, that vertical distance falls to zero. The other spin's edge lies about 2.25 eV lower.", "The gap of these bands, 0.23 eV, is well under HSE06's, 1.92, so their edges may be other states than the real ones, or have other shapes.", "A check of the slopes at some points suggests that the interpolation makes the holes about 9% too heavy.", "The remaining notes are on the crystal's structure and ground state.", "The crystal lies 7 meV per atom above another structure of this formula, one from the Materials Project in space group P2_1."]}, "run_times": {"this_property": ["r²SCAN single point with band energies, 5 runs (14 atoms, 120 k-points, spin-polarised): from 29 s (bands at 175 k-points) to 71 s (bands at 320 k-points) on 16 vCPUs (AMD EPYC), summing to 4.0 min.", "BoltzTraP2, band interpolation and Boltzmann transport (14 atoms, 33 bands, 381 irreducible k-points): 11 s on 4 vCPUs (AMD EPYC).", "Together these used 64 vCPU-minutes."]}}